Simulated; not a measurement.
{"stack_from_the_bottom_up": "Ru(0001) | Rh(111)", "subject": "The electrical resistance and the adhesion of a clean, sharp join of two conductors, as at the floor of a via in a chip's wiring.", "series": ["Joins of Ru(0001) and Rh(111) (what changes is the share of the two first planes' atoms that have changed places)", "Sharp joins of Rh and Ru (what changes is their faces or their orientation, and with those the strains of the match)", "Sharp joins with Ru(0001) (what changes is the other conductor, and with it the match of the lattices)", "Sharp joins with Rh(111) (what changes is the other conductor, and with it the match of the lattices)"], "method": {"structure": "Plane-wave PAW r²SCAN in our DFT code, at 0 K, with a smooth cutoff centred on 450 eV and no spin–orbit coupling. The slab has 40 atoms and 25 Å², with vacuum beyond it and a dipole correction. Its crystals share one plane lattice, at which each bulk was relaxed along the normal. Each lead's outer planes keep that bulk's spacing, and the upper ones move as one block. The rest was relaxed with 28 k-points in the plane and 0.2 eV of Gaussian smearing, without spin.", "search": "The learned potentials PET-MAD-XS and PET-MAD proposed forms, in 360 relaxations and short anneals. Those varied each crystal's translation and twin, and the number of each lead's atoms at its face (by whole formula units), which come from or go to its bulk. 2 of 2 independent searches ended within 0.01 J/m² of PET-MAD's lowest. r²SCAN relaxed 6 forms, and the lowest that kept both leads' crystals whole is given. The faces, their terminations and orientation, and the repeat were chosen, and not searched. The interfaces were kept sharp, so mixing and reaction weren't tried.", "resistance": "Landauer transmission at zero bias between two semi-infinite perfect crystals, from plane-wave PAW DFT in our DFT code, in r²SCAN, PBEsol and LAK (the meta-GGA of Lebeda, Aschebrock and Kümmel), all on one structure. The junction's potential comes from a slab of 80 atoms, with about 15 Å or more of each crystal, k-points that span 38 Å or more, a Gaussian smearing of 0.1 eV and no search for lower electronic states. Each crystal's potential comes from a bulk run of its own. The plane waves fade out smoothly around 450 eV in r²SCAN, 360 eV in PBEsol and 570 eV in LAK. The conductance per area, G, is averaged over the electrons' energies at 300 K, with the atoms at rest, and is summed over 1,496 inequivalent k-points in r²SCAN, which the program refined. With G₁ and G₂ the perfect crystals' ballistic conductances, the specific resistance is 1/G − (1/G₁ + 1/G₂)/2, a formula that takes the arriving electrons' directions to be randomised. 1 fΩ m² is 10⁻¹⁵ Ω m².", "adhesion": "The work of adhesion parts two materials. A bare lead is left with a perfect, pure face, for which any atoms come from or go to its bulk. Each half keeps the stack's plane lattice, and was shaken and relaxed by r²SCAN, with no search for reconstructions. The energies are single points with 66 k-points and 0.15 eV of smearing, extrapolated to none, each with a search for lower electronic states, which tries other magnetic orders in r²SCAN only. PBEsol and RPBE use r²SCAN's structures, scaled evenly to their own mean volume of the two leads."}, "checks_and_errors": {"resistance": "This method missed its lab check. On sharp joins of 27 pairs of elemental metals, the main method differed from the resistances measured in cold, mostly sputtered multilayers by a factor of 1.8 on average, with 16 too high, and several off by over threefold. A magnet counted by a quarter of the sum of its two spins' resistances. Without the 4 pairs that mix most in those samples the mean factor was 1.6. Where two pairs' measurements differ by over 75%, it ordered them rightly 83% of the time. Through a layer of h-BN it was many orders of magnitude under the one measurement, whose transferred sheet may not have been in clean contact. We found no usable measurement for a conducting liner, a residue or a compound's join. As a second code, SIESTA with TBtrans repeated 88 of our smaller junctions in PBEsol, on the same structures and by the same formula. Of those, 53 had a liner or residue, and 81 were drawn at random. It gave no result on 2 more. It hadn't finished 2 more. Our DFT code's whole resistance differed from SIESTA's by a median 1.9%, and by at most 17%.", "adhesion": "Works of adhesion missed our lab check, on 12 similar pairs, nearly all with Cu. Clean cells at 0 K differed from the measurements, most of which were made hot, by 99% of their size on average (10 too high).", "our_tests_of_these_stacks": "In 12 stacks, longer leads with refined k-points moved the resistance by under 4%, but by 9% through graphene. In eight, denser k-points moved the work by under 1%. Relaxing 4 Å more of each lead moved the work by up to 3%, and the resistance by up to 4% in six joins and by 5, 9 and 21% through three crystalline films. In 12 joins drawn at random, a search of twice the effort from another seed found a form over 0.01 J/m² lower once, by 0.02 J/m². Another orientation can change both values far more.", "limits": "A real join is often rough, mixed or contaminated. A small repeat has no widely spaced misfit dislocations, and fixes the crystals' orientation and strain."}, "layers_in_r²SCAN": {"lower Ru": {"crystal": "hcp", "surface_cells": 4, "principal_strains_in_the_plane_percent": [-0.3, -0.3], "strain_along_the_normal_percent": 0.2}, "upper Rh": {"crystal": "fcc", "surface_cells": 4, "principal_strains_in_the_plane_percent": [0.3, 0.3], "strain_along_the_normal_percent": -0.2, "least_angle_between_its_closest_rows_and_those_of_the_crystal_below_deg": 0}, "atoms_added_to_the_lower_and_the_upper_lead's_perfect_face": [0, 0]}, "resistance": {"by_method": {"r²SCAN": {"specific_resistance_fOhm_m2": 0.34, "conductance_per_fOhm_m2": 1.156, "perfect_crystal's_ballistic_conductance_per_fOhm_m2": {"lower Ru": 1.68, "upper Rh": 2.19}, "percent_of_channels_reflected": {"lower Ru": 31.4, "upper Rh": 47.3}, "percent_that_must_reflect_for_want_of_a_channel_at_the_same_wavevector_of_this_cell": {"lower Ru": 5.0, "upper Rh": 27.0}, "program's_estimate_of_the_k_sum's_error_in_the_conductance_percent": 0.6}, "PBEsol": {"specific_resistance_fOhm_m2": 0.341, "conductance_per_fOhm_m2": 1.149, "perfect_crystal's_ballistic_conductance_per_fOhm_m2": {"lower Ru": 1.66, "upper Rh": 2.19}, "percent_of_channels_reflected": {"lower Ru": 30.9, "upper Rh": 47.5}, "percent_that_must_reflect_for_want_of_a_channel_at_the_same_wavevector_of_this_cell": {"lower Ru": 5.0, "upper Rh": 28.0}, "change_in_the_resistance_on_every_other_k_point_percent": 5.6}, "LAK": {"specific_resistance_fOhm_m2": 0.353, "conductance_per_fOhm_m2": 1.145, "perfect_crystal's_ballistic_conductance_per_fOhm_m2": {"lower Ru": 1.69, "upper Rh": 2.22}, "percent_of_channels_reflected": {"lower Ru": 32.4, "upper Rh": 48.4}, "percent_that_must_reflect_for_want_of_a_channel_at_the_same_wavevector_of_this_cell": {"lower Ru": 4.0, "upper Rh": 27.0}, "program's_estimate_of_the_k_sum's_error_in_the_conductance_percent": 0.7}}, "range_across_methods_as_percent_of_their_mean": 3.7, "what_it_adds_to_a_via_of_10_by_10_nm_in_r²SCAN_ohm": 3.4, "specific_resistance_if_the_join_scattered_every_electron_at_random_from_r²SCAN's_leads_fOhm_m2": 0.525}, "adhesion": {"lower Ru | upper Rh": {"work_of_adhesion_J_m2": {"r²SCAN": 5.08, "PBEsol": 5.5, "RPBE": 4.25}, "work_functions_of_the_parted_faces_in_r²SCAN_eV": {"lower half": 4.97, "upper half": 5.13}}}, "with_copper_for_comparison": {"Cu(111) | Ru(0001)": {"specific_resistance_fOhm_m2": {"r²SCAN": 1.05, "PBEsol": 1.06, "LAK": 1.04}, "work_of_adhesion_J_m2": {"r²SCAN": 3.33, "PBEsol": 3.56, "RPBE": 2.57}}, "Cu(111) | Rh(111)": {"specific_resistance_fOhm_m2": {"r²SCAN": 0.422, "PBEsol": 0.427, "LAK": 0.418}, "work_of_adhesion_J_m2": {"r²SCAN": 3.27, "PBEsol": 3.48, "RPBE": 2.46}}}, "bonds_and_charges_in_r²SCAN": {"lower Ru | upper Rh": {"spacing_of_the_two_first_layers_A": 2.16, "their_ranges_of_heights_A": [0.0, 0.0], "pairs_of_the_two_materials": {"Ru-Rh": {"shortest_A": 2.66, "within_3.44_A": {"per_nm2": 47.7, "mean_A": 2.66}}}, "atoms_at_the_interface": {"lower Ru": {"Ru": {"atoms": 4, "mean_bader_charge_e": 0.07, "mean_hirshfeld_moment_muB": 0.01}}, "upper Rh": {"Rh": {"atoms": 4, "mean_bader_charge_e": -0.07, "mean_hirshfeld_moment_muB": 0.0}}}}, "the leads' deeper relaxed planes": {"lower Ru": {"Ru": {"atoms": 8, "mean_bader_charge_e": 0.01, "mean_hirshfeld_moment_muB": 0.0}}, "upper Rh": {"Rh": {"atoms": 8, "mean_bader_charge_e": 0.0, "mean_hirshfeld_moment_muB": -0.06}}}, "net_bader_charge_e_per_nm2": {"lower Ru": 1.3, "upper Rh": -1.3}}, "notes": ["r²SCAN found moments of up to 0.4 μB in the stack and 0.5 μB in the upper half, counting the slab's far faces. The other methods' single points lost them, so those moments may be an artefact of r²SCAN."], "structure": {"about": "The relaxed slab. Its first 8 atoms and its next 8 are perfect crystal, which the lower and the upper lead continue.", "cell_A": [[5.3917, 0.0, 0.0], [-2.6958, 4.6693, 0.0], [0.0, 0.0, 33.0]], "atoms_A": [["Ru", 0.0, 0.0, 8.635], ["Ru", -1.348, 2.335, 8.635], ["Ru", 2.696, 0.0, 8.635], ["Ru", 1.348, 2.335, 8.635], ["Ru", -1.348, 3.891, 6.5], ["Ru", 0.0, 1.556, 6.5], ["Ru", 1.348, 3.891, 6.5], ["Ru", 2.696, 1.556, 6.5], ["Rh", 0.002, 0.005, 23.755], ["Rh", 2.698, 0.005, 23.755], ["Rh", 1.35, 2.34, 23.755], ["Rh", -1.346, 2.34, 23.755], ["Rh", 1.35, 3.896, 25.946], ["Rh", -1.346, 3.896, 25.946], ["Rh", 0.002, 1.562, 25.946], ["Rh", 2.698, 1.562, 25.946], ["Ru", -1.347, 3.892, 15.018], ["Ru", 0.001, 1.557, 15.018], ["Ru", 1.349, 3.892, 15.018], ["Ru", 2.697, 1.557, 15.018], ["Ru", 0.0, 0.001, 12.915], ["Ru", -1.347, 2.335, 12.915], ["Ru", 2.696, 0.001, 12.915], ["Ru", 1.348, 2.335, 12.915], ["Ru", -1.347, 3.894, 10.765], ["Ru", 0.001, 1.559, 10.765], ["Ru", 1.348, 3.894, 10.765], ["Ru", 2.696, 1.559, 10.765], ["Rh", -1.346, 2.335, 17.174], ["Rh", 1.35, 2.335, 17.174], ["Rh", 2.698, 0.0, 17.174], ["Rh", 0.002, 0.0, 17.174], ["Rh", 2.698, 1.56, 19.388], ["Rh", 0.003, 1.56, 19.388], ["Rh", -1.345, 3.894, 19.388], ["Rh", 1.35, 3.894, 19.388], ["Rh", 1.348, 0.782, 21.589], ["Rh", 4.044, 0.782, 21.589], ["Rh", 2.696, 3.117, 21.589], ["Rh", 0.0, 3.117, 21.589]]}, "run_times": ["r²SCAN relaxation of a bulk crystal, in our DFT code, 2 runs (1 to 2 atoms): 4 to 7 s each on 8 vCPUs (AMD EPYC).", "r²SCAN relaxation of the bulk crystals on their common plane lattice, in our DFT code (1 atoms): 19 s on 8 vCPUs (AMD EPYC).", "search for the stack's forms with the learned potentials PET-MAD-XS and PET-MAD, 2 runs (40 atoms): 136 to 205 s each on 16 vCPUs (AMD EPYC, Intel Xeon).", "r²SCAN relaxation of the stack, in our DFT code, 6 runs (40 atoms): 142 to 178 s each on 8 vCPUs (AMD EPYC).", "r²SCAN single point, in our DFT code (40 atoms): 31 s on one H200.", "r²SCAN relaxation of one of the parted halves, in our DFT code (20 atoms): 33 s on 8 vCPUs (AMD EPYC).", "r²SCAN single point, in our DFT code (20 atoms): 183 s on 8 vCPUs (AMD EPYC).", "PBEsol relaxation of a bulk crystal, in our DFT code, 2 runs (1 to 2 atoms): 9 to 10 s each on 8 vCPUs (AMD EPYC).", "PBEsol single point, in our DFT code (20 atoms): 84 s on 8 vCPUs (AMD EPYC).", "RPBE relaxation of a bulk crystal, in our DFT code, 2 runs (1 to 2 atoms): 6 to 7 s each on 8 vCPUs (AMD EPYC).", "RPBE single point, in our DFT code (20 atoms): 126 s on 8 vCPUs (AMD EPYC).", "r²SCAN relaxation of one of the parted halves, in our DFT code (20 atoms): 17 s on 16 vCPUs (AMD EPYC).", "r²SCAN single point, in our DFT code (20 atoms): 265 s on 16 vCPUs (AMD EPYC).", "PBEsol single point, in our DFT code, 2 runs (20 to 40 atoms): 56 to 101 s each on 16 vCPUs (AMD EPYC).", "RPBE single point, in our DFT code, 2 runs (20 to 40 atoms): 72 to 187 s each on 16 vCPUs (AMD EPYC).", "r²SCAN transmission in our DFT code, 2 runs (80 atoms): 45 to 128 s each on one H200.", "PBEsol transmission in our DFT code (80 atoms): 37 s on one H200.", "LAK transmission in our DFT code, 2 runs (80 atoms): 42 to 129 s each on one H200."]}